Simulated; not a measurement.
{"formula": "CaPH", "space_group": "P2_1/m", "property": "relaxed structure and formation energy", "method": {"name": "r²SCAN", "program": "dft", "known_error": "On compounds other than oxides and halides in our tests, it missed measured formation enthalpies by 0.06 eV per atom and volumes by 1.6% on average. Its competing phases and elements may have used any of our builds. Put on one zero, their energies agreed within 0.13 meV per atom in nine of ten, but about one magnetic run in fifty ended in another state."}, "notes": ["A learned potential took the relaxation's first steps, and DFT finished it. No distortion of lower symmetry was looked for, except any that an order of spins or orbitals brings, so the crystal may be unstable against one.", "The hull is built from a list of measured and predicted phases of these elements, in the same method. Most of those were relaxed by a learned potential and then loosely by DFT, which in a few left the potential's cell as it was.", "The formation energy leaves out zero-point energy, which matters with so much hydrogen.", "The formation energy is relative to fcc Ca, black P (measured enthalpies usually start from red P or else from white P, which lies higher) and H₂ molecules.", "Our list of phases has no other structure of this formula, so none was compared."], "values": {"formation_energy_eV_per_atom": -0.87, "energy_above_hull_meV_per_atom": 0, "cohesive_energy_eV_per_atom": 3.47, "band_gap_eV": 0.84, "gap_is_direct": false, "least_direct_gap_eV": 1.01, "density_g_per_cm3": 2.25, "volume_Å3_per_atom": 17.75, "magnetic_order": "none", "dimensions_of_bonding": 3, "is_polar": false, "nearest_neighbours_Å": {"P–H": 1.44, "Ca–H": 2.55}, "neighbours": {"Ca": "3 H (2 at 2.55 and 1 at 2.58 Å) and 6 P at 2.95 to 3.04 Å", "P": "1 H at 1.44 Å and 6 Ca at 2.95 to 3.04 Å", "H": "1 P at 1.44 Å and 3 Ca (2 at 2.55 and 1 at 2.58 Å)"}, "lowest_mixture_of_other_formulas": [{"formula": "CaP", "space_group": "P-62m", "share_of_atoms": 0.667, "formation_energy_eV_per_atom": -1.283, "structure_is_from": "the Materials Project"}, {"formula": "H2", "share_of_atoms": 0.333}], "energy_above_that_mixture_meV_per_atom": -14}, "structure": {"cell": {"a": 4.056, "b": 4.418, "c": 5.989, "beta": 97.14}, "sites": [["Ca", "2e", 0.2473, 0.25, 0.2484], ["P", "2e", 0.263, 0.25, 0.7575], ["H", "2e", 0.9574, 0.25, 0.6074]], "relaxed_in": "r²SCAN", "before_relaxation": {"source": "a calculated one from the Alexandria database", "space_group": "P2_1/m", "cell": {"a": 4.042, "b": 4.427, "c": 5.983, "beta": 97.34}, "sites": [["Ca", "2e", 0.2482, 0.25, 0.2483], ["P", "2e", 0.263, 0.25, 0.7577], ["H", "2e", 0.9513, 0.25, 0.6073]]}}, "notes_on_the_results": {"notes": ["Through its 3 H, Ca shares edges with 2 Ca, and corners with 2 Ca (Ca–H–Ca 120°). That count leaves out P.", "The relaxed crystal is itself among the listed phases, one from OQMD.", "No moments survive from a start with parallel spins.", "The band gap is indirect, from Γ to a point near k = (0.49, 0.44, −0.01). The least direct gap lies at Γ. Here k is in the reciprocal axes of the conventional cell.", "At its size, the gap in r²SCAN is typically 20 to 40% too narrow, by our tests, and can be under half the real one."]}, "run_times": {"relaxation_and_ground_state": ["The learned potential PET-MAD, first guess at the structure, which DFT may not use (6 atoms): 9 s on 4 vCPUs (Intel Xeon).", "r²SCAN single point, 2 runs (6 atoms): 4 s (90 k-points, spin-polarised) and 5 s (360 k-points) on 4 vCPUs (AMD EPYC).", "r²SCAN relaxation (6 atoms, 168 k-points, 5 steps): 7 s on 4 vCPUs (AMD EPYC).", "r²SCAN single point with band energies (6 atoms, 192 k-points, bands at 334 k-points): 2 s on 16 vCPUs (AMD EPYC).", "r²SCAN single point with band energies, 2 runs (6 atoms, 192 k-points): 4 s (bands at 20 k-points) and 4 s (bands at 15 k-points) on 4 vCPUs (AMD EPYC).", "Together these used 2.7 vCPU-minutes."]}}